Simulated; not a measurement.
{"formula": "ZnInAlTe3Se", "space_group": "P1", "property": "surface energy and band edges", "of": {"face": "(1 0 0)", "terminations": ["Te, with Al at 0.84 Å beneath it as cut", "Te, with Zn at 0.86 Å beneath it as cut"]}, "method": {"name": "r²SCAN+rVV10 on a slab", "program": "dft"}, "notes": ["The cut breaks 2.5 Al–Te (2.64 Å) and 2.5 Zn–Te (2.65 Å) bonds per nm², for the two new faces together.", "The slab's two sides differ, so its energy and stress are their means, and any pair of numbers is in the order of the terminations.", "The slab is bare and stoichiometric. A learned potential (PET-OMat) chose its cut.", "The values leave out spin–orbit coupling.", "The remaining notes are on the crystal's structure and ground state.", "The gap in r²SCAN+rVV10 is typically 20 to 30% too narrow, by our tests.", "With spin–orbit coupling a gap in r²SCAN+rVV10 is usually too narrow, so it needn't be nearer the real one than the gap without."], "caution": "Some of these results are doubtful; see the notes after them.", "values": {"mean_surface_energy_J_per_m2": null, "ionisation_energy_eV": null, "electron_affinity_eV": null}, "structure": {"cell": {"a": 5.923, "b": 5.919, "c": 7.312, "alpha": 66.11, "beta": 66.42, "gamma": 89.5}, "sites": [["Zn", "1a", 0, 0, 0], ["In", "1a", 0.7546, 0.2362, 0.4863], ["Al", "1a", 0.5191, 0.4771, 0.0029], ["Te", "1a", 0.1608, 0.6351, 0.2533], ["Te", "1a", 0.3626, 0.401, 0.7401], ["Te", "1a", 0.9152, 0.8378, 0.7411], ["Se", "1a", 0.6182, 0.1055, 0.2369]], "relaxed_in": "r²SCAN+rVV10", "starting_structure": "a calculated one from the Open Quantum Materials Database", "slab": {"atoms": 28, "thickness_A": 21.3, "surface_cell": {"a": 5.92, "b": 7.31, "gamma": 66.1}}}, "ground_state": {"method": "r²SCAN+rVV10", "program": "dft", "energy_above_hull_meV_per_atom": 32, "magnetic_order": "none"}, "notes_on_the_results": {"notes": ["As cut, the slab has an electric field inside, from a polar cut or from charge that passes between its sides, and it wasn't relaxed. Another termination of this face needn't have one. Such a field tilts a slab's levels, and makes its energy depend on its thickness. So its figures are unreliable, and none is given as a value."], "on_the_method": {"known_error": "None applies, since it gives no value."}}, "run_times": {"this_property": ["The learned potential PET-OMat, first guess at the structure, which DFT may not use (7 atoms): 11 s on 4 vCPUs (AMD EPYC).", "The learned potential PET-OMat, screening and relaxations of candidate slabs, 5 runs (at most 128 atoms): from 48 s (1 face) to 2.8 min (13 faces) on 16 vCPUs, summing to 6.4 min.", "r²SCAN+rVV10 single point, 30 runs: from 8 s (14 atoms, 90 k-points) to 9.7 min (56 atoms, 50 k-points, cell with vacuum) on 16 vCPUs, summing to 58 min.", "r²SCAN+rVV10 single point, 6 runs: from 27 s to 66 s (both of those: 7 atoms, 60 k-points) on 4 vCPUs (Intel Xeon), summing to 4.3 min.", "r²SCAN+rVV10 relaxation in a fixed cell, 2 runs (cell with vacuum): 78 s (42 atoms, 6 k-points, 5 steps) and 2.8 min (56 atoms, 8 k-points, 6 steps) on 16 vCPUs (Intel Xeon).", "r²SCAN+rVV10 single point with band energies (56 atoms, 15 k-points, bands at 22 k-points, cell with vacuum): 1.7 min on 16 vCPUs (AMD EPYC).", "r²SCAN+rVV10 single point with band energies, 2 runs (7 atoms, bands at 1 k-point): 22 s (36 k-points) and 26 s (48 k-points) on 4 vCPUs (Intel Xeon).", "HSE06 single point with band energies (7 atoms, 48 k-points, bands at 3 k-points): 27 s on 16 vCPUs (AMD EPYC).", "HSE06 single point (42 atoms, 6 k-points, cell with vacuum): 2.9 min on 16 vCPUs (Intel Xeon).", "Together these used 20 vCPU-hours.", "These runs were for 10 cuts of its faces together."]}}